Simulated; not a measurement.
{"film": "amorphous In–W oxide (In:W = 5:1)", "defect": "an oxygen vacancy", "series": "Oxygen vacancies in amorphous In–W oxide (In:W = 5:1), from site to site", "method": "Plane-wave PAW DFT in our DFT code, at the one k-point (¼, ¼, ¼) and at the film's own fixed lattice. r²SCAN found the structures, with the middle of a smooth cutoff at 330 eV in the searches and then at 540 eV. HSE06, DD-PBE0 and HISS are single points at those structures, at 510 eV. DD-PBE0 has 1/ε∞ = 0.258 of exact exchange, by the film's calculated ε∞, and HISS is a double range-separated hybrid. An even number of electrons was relaxed without spin, and then tested for a lower magnetic state in r²SCAN, but in the hybrids' single points only at saddles with a narrow gap, and where W has about a fifth or more of r²SCAN's highest filled level. \"HSE06, relaxed\" is no single point, but has each structure converged again in HSE06. At each charge DFT relaxed starting structures about the site, and for a full shell that stayed there a learned potential proposed more. The lowest form at the site was taken, which needn't be the lowest in the cell. Where hops were searched, it then settled, step by step, into any lower minimum that it reaches with its electrons kept, either over less than 0.2 eV or, if that minimum is no hop away, by a way no higher than its lowest hop. Values are for the settled form unless they say otherwise. No search was made for single electrons on one or two W ions, which r²SCAN may not hold. A vacancy lies at that O site of the perfect film which is left over when all O are matched to those by the least movement, so it can move while trapped electrons stay on some of the same metals. An ionised one often settles at another site, and its main level then includes that move. Annealing, which wasn't done, would let an ionised one find lower sites and the glass close up further about it, and so raise its levels. Where no other start held two electrons, some moved metals or an O by 1 to 3 Å to make room for them, and how fast such a form arises is unknown. A formation energy has the Fermi level at the conduction edge, counts O from ½O₂ and H from ½H₂ at rest, and has Kumagai and Oba's correction for a charge's images. A level (q/q′) is the Fermi level at which those charges tie. Levels are counted from the same method's conduction edge in the perfect cell, with its atoms at rest, so a negative one is in the gap and a positive one in the band. That edge is at Γ, from a 2×2×2 mesh. Electrons that spread over more than a quarter of the atoms are the band's, and give no value. Atoms' shares and charges, lengths and harmonic wavenumbers are r²SCAN's. A free energy adds the ideal gas and three modes for each atom that comes or goes, and no other change in the film's vibrations or edges. To see whether the glass itself had relaxed, each full shell's form was undone, with any missing O put back in the best of up to 25 holes. A form one hop away wasn't, and may include such a gain. It's the end of one of the lowest few hops, and others may end lower. A metal counts as bonded to O and to H within 2.65 and 2.45 Å for In and 2.55 and 2.25 Å for W. A bond to O is broken or made if it passes that by 0.15 Å on both sides. Coordinates are in Å from the O, the vacant site, the H or the middle of two H.", "film's_making": "The film is modelled by 6 cubic and periodic cells of 165 atoms, with no surface and no hydrogen of their own. They're fully oxidised (In at +3, W at +6), so no cation dopes them, and they have no carriers. A learned potential cooled each from a melt, at 30 K/ps from 1,900 to 700 K, at no pressure. Its cations began mixed at random, and cells so small can't show whether they would separate. r²SCAN relaxed the cells to zero pressure, though a cube keeps a shear stress, mostly of 1 to 2 GPa, and aged them: it put a vacancy (neutral, and +2) or a proton at each O, or a hydride beside each metal atom, relaxed, undid that and relaxed again, and kept forms that were over 0.04 eV lower with no O–O or metal–metal bond. A wider search can still find lower ones. A sputtered or ALD film isn't made so, and its structure may differ.", "known_errors": "A random sample of defects was repeated, across some tens of amorphous oxides of In or Sn with various other cations. At the same structures, 34 r²SCAN levels differed in VASP by 0.03 eV, and 70 formation energies by 0.05 (root mean squares; 2 and 4% of the gap). From each method's conduction edge, 136 levels lay on average 0.53 eV higher in r²SCAN than in the RPA with G₀W₀'s edge, and 0.38 higher in HSE06 (20 and 14% of G₀W₀'s gap). DD-PBE0's and HISS's differed from the RPA's by 2 and 4% of it (root mean squares), though their gaps are 19 and 23% wider. None of those was a one-electron level, or that of a hydroxyl's own search. The following tests are of the same methods in amorphous In–Ga–Zn oxides, and not in this film. At 34 sites r²SCAN's search was repeated with twice the effort and another seed. Of their 60 forms, 49 kept their energy within 0.05 eV. Seven came out lower, by up to 0.4 eV (about 30% of r²SCAN's gap), and four higher, by up to 0.75. Forms in five compositions were relaxed again in cells eight times as large, in r²SCAN at the lower cutoff and with no new search. Some bare vacancies then gave their electrons to the band, and fell by 0.4 to 1.5 eV (30% of r²SCAN's gap or more), so the small cell can hold forms that a film wouldn't. They were all three neutral ones whose filled level lay within 0.3 eV of the conduction edge, three of 13 from there to 0.7, and seven of nine at +1 within 0.6, but none of 13 deeper forms. With electrons kept at the defect, 39 levels moved by 0.05 eV (root mean square; 4% of that gap), and 81 formation energies by 0.06, but 20 others, in which more than five atoms move over 0.5 Å, by 0.18 (15%). Where the ionised vacancy barely stays at its site, how far it settles depends on the search. ", "lab_check": "Nothing that this method gives for defects in this film has been checked against measurements. Against six measured amorphous oxides with Sn or Mg, HSE06's gaps were on average 31% too narrow, and HISS's and DD-PBE0's 12 and 15% off (root mean squares). What follows is of the same method in oxides of In, Ga and Zn alone. We found no measured thermodynamic level or formation energy of this defect in an amorphous film, so those and their trends with composition are unchecked. In crystalline ZnO, each method makes the vacancy deep, with no stable +1 charge, as is observed. Its filled level's depth there was 32% (1.0 eV) less than its absorption peak's energy in HSE06, which misses our bar of 0.8 eV, and 9 to 11% less in DD-PBE0 and HISS. With no bar set, 53 neutral vacancies' filled levels in amorphous InGaZnO₄ were compared with the mean optical depths of states in two sorts of transistor, which were put down to vacancies only by comparison with DFT. On average HSE06's were 17 and 31% too shallow, DD-PBE0's 36 and 13% too deep, and HISS's within 15%. HSE06's gap of amorphous InGaZnO₄ is 21% under measured ones, and DD-PBE0's and HISS's are 8 to 9% over.", "cell": {"atoms": "In50 W10 O105", "side_Å": 13.17, "film's_density_g/cm³": 6.73}, "site": "cell 6, site 117 (In2W), an O that was chosen at random, apart from its cell's others", "that_O_in_the_perfect_film": {"its_metals_(and_how_many_O_each_has)": "W at 1.89 Å (6 O), In at 2.13 Å (5 O), In at 2.32 Å (6 O)", "Bader_charge_e": -1.22, "electron's_potential_energy_over_the_mean_at_O_eV": 0.09, "atoms_within_3.5_Å_xyz": "O 0.00 0.00 0.00; W -1.81 0.31 -0.45; In 1.63 -0.49 1.28; In 0.70 -1.58 -1.54; O -1.04 2.08 -1.08; O -1.36 -0.60 -2.11; O 0.13 -2.75 0.11; O -2.45 -1.21 0.42; O 2.50 -1.13 -0.51; O -2.22 1.37 1.06; O 0.07 -1.09 2.71; O 1.37 -0.05 -2.82; In 0.28 1.69 -2.62; In -1.29 -2.55 1.68"}, "cell's_gap_eV": {"r²SCAN": 1.83, "HSE06": 2.83, "DD-PBE0": 3.62, "HISS": 3.72, "HSE06, relaxed": 2.87}, "calculated_static_permittivity_in_the_correction": 15.1, "charges": [{"charge": "+2", "starting_structures": "27, of which 5 went to another place or bonding", "has_settled_at_another_O_site": {"its_metals_(and_how_many_O_each_has)": "In at 2.09 Å (5 O), In at 2.10 Å (6 O), In at 2.12 Å (6 O)", "Bader_charge_e": -1.27, "electron's_potential_energy_over_the_mean_at_O_eV": 0.98}, "from_the_chosen_site_Å": 2.75, "film's_change": {"furthest_move": "O by 2.15 Å", "move_over_0.5_Å": "2 O", "bonds_broken": "1 In–O", "bonds_made": "1 In–O and 1 W–O"}, "atoms_within_3.5_Å_xyz": "O -0.01 -0.98 1.58; O -0.24 2.13 -0.09; In -1.56 0.40 1.64; In 0.61 1.26 -1.88; In 0.60 -2.32 0.11; O 0.17 -0.63 -2.59; O -2.28 -0.63 -1.35; O 2.26 1.47 -0.65; In 1.53 2.31 1.12; O -0.07 1.69 2.60; O -2.71 1.52 0.30; O 2.57 -1.79 -0.41; O -0.67 -2.88 -1.39; O 2.66 0.53 1.97; In 1.04 0.02 3.26; W -1.54 -1.47 -2.74; O -1.47 2.16 -2.29", "formation_energy_eV": {"r²SCAN": 2.45, "HSE06": 2.42, "DD-PBE0": 3.13, "HISS": 3.23, "HSE06, relaxed": 2.48}, "of_which_the_images'_correction_in_r²SCAN_eV": 0.34, "formation_energy_at_the_chosen_site,_before_it_settles_eV": {"r²SCAN": 3.05, "HSE06": 3.25, "DD-PBE0": 3.98, "HISS": 4.28, "HSE06, relaxed": 3.32}}, {"charge": "+1", "starting_structures": "7, of which 7 gave electrons to the conduction band", "no_form": "r²SCAN found none here, and the hybrids weren't tried."}, {"charge": "0", "starting_structures": "34, of which 16 gave electrons to the conduction band", "trapped_electrons": {"of_the_highest_filled_level": "In with 3 O has 33% (and gains 0.88 e), In with 4 O has 7% (and gains 0.26 e)", "closest_of_those_metals": "In–In at 3.09 Å, against 3.17 in the perfect film"}, "film's_change": {"furthest_move": "O by 1.16 Å", "move_over_0.5_Å": "3 O and 2 In", "bonds_broken": "5 In–O", "bonds_made": "5 In–O and 2 W–O"}, "atoms_within_3.5_Å_xyz": "In 1.45 -0.39 1.19; O -0.75 1.72 -0.98; W -2.07 0.52 -0.44; In 0.44 -1.57 -1.49; O -1.47 -0.56 -1.96; O -2.42 -1.06 0.46; O 0.08 -2.74 0.14; O -2.03 1.52 1.16; O -0.04 -1.07 2.70; O 1.37 -0.22 -2.74; In 0.40 1.61 -2.69; In -1.37 -2.52 1.70", "trapped_electrons'_Kohn–Sham_level_eV": {"r²SCAN": -0.71, "HSE06": -1.19, "DD-PBE0": -1.9, "HISS": -1.6, "HSE06, relaxed": -1.26}, "formation_energy_eV": {"r²SCAN": 3.34, "HSE06": 3.09, "DD-PBE0": 3.13, "HISS": 3.49, "HSE06, relaxed": 3.1}}], "level_(+2/0)_from_the_conduction_edge_eV": {"r²SCAN": 0.44, "HSE06": 0.34, "DD-PBE0": 0.0, "HISS": 0.13, "HSE06, relaxed": 0.31}, "stable_charge_at_the_conduction_edge,_before_any_hop": {"r²SCAN": "+2", "HSE06": "+2", "DD-PBE0": "+2", "HISS": "+2", "HSE06, relaxed": "+2"}, "those_methods_agree_on_it": true, "levels_with_every_charge_at_the_chosen_site_eV": {"(+2/0)": {"r²SCAN": 0.15, "HSE06": -0.08, "DD-PBE0": -0.42, "HISS": -0.4, "HSE06, relaxed": -0.11}}, "note_on_the_runs": "A run of rough relaxations has up to four, with the time of all and the steps of the longest.", "run_times": ["rough r²SCAN relaxations of a search, in our DFT code, 39 runs (164 to 165 atoms): 87 to 2,480 s each on 4 vCPUs (AMD EPYC, Intel Xeon).", "relaxations with a learned potential, and not DFT, 2 runs (164 atoms): 6 to 9 s each on one shared H100.", "r²SCAN relaxation and single point, in our DFT code, 5 runs (164 to 165 atoms): 327 to 1,994 s each on 8 vCPUs (AMD EPYC, Intel Xeon).", "single points in HSE06, DD-PBE0, HISS, with the search for lower states, in our DFT code, 4 runs (164 to 165 atoms): 46 to 60 s each on one H100.", "HSE06 relaxation and single point, in our DFT code, 4 runs (164 to 165 atoms): 24 to 30 s each on one H100.", "the molecule O₂ in each method, in our DFT code (2 atoms): 322 s on 8 vCPUs (Intel Xeon).", "r²SCAN force constants by finite differences, in our DFT code (165 atoms): 470 s on 8 vCPUs (Intel Xeon).", "single points in r²SCAN, HSE06, DD-PBE0, HISS, with the search for lower states, in our DFT code (165 atoms): 149 s on one H100.", "single points in HSE06, with the search for lower states, in our DFT code (165 atoms): 46 s on one H100."]}